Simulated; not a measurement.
{"title": "Selective deposition: a molecule's loss from a full layer of SiMe₂(NMe₂)₂ [bis(dimethylamino)dimethylsilane] on bare W(110), by heat", "notation": "A star marks what is bound to the surface. Where an atom or a bond is called the face's, it may be the layer's.", "scope": "Only a few sorts of loss were searched, and “the by-product” is whatever leaves the layer. The molecule's going back as it came isn't among them. What a scission leaves on the metal wasn't followed further.", "series": [{"series": "Selective deposition: a molecule's loss from a layer of SiMe₂(NMe₂)₂ [bis(dimethylamino)dimethylsilane] on each surface, by heat", "what_changes": "the surface"}, {"series": "Selective deposition: a molecule's loss from a layer of each inhibitor on bare W(110), by heat", "what_changes": "the inhibitor"}], "method": {"slab": "The slab was cut from the bulk crystal, with 4 atomic layers. The lowest 2 are held at the bulk's places. Its pattern was then repeated in a wider cell. It carries a layer of SiC₄H₁₂N and C₂H₆N from SiMe₂(NMe₂)₂, held by Si–W and N–W bonds (SiMe₂(NMe₂)₂ → SiC₄H₁₂N* + C₂H₆N*), with 2 in the cell, or 1.3 per nm². Learned potentials proposed that packing, and it's full by our own criterion. For each sort of loss up to three molecules were tried, from the half that the potential finds better held (or the nearest pairs, for a disulfide), and the easiest is given. A weaker one may go sooner, and the last ones later. For this record DFT relaxed all but the 42 held atoms of the slab's 138 (W₈₄Si₂C₁₂H₃₆N₄), in a periodic cell of 12.94 by 12.94 Å at 118° (1.48 nm²) that is 27.5 Å high.", "dft": "Plane-wave PAW DFT, with a cutoff of 510 eV (around which the plane waves fade out), a 2×2 mesh of k-points shifted from Γ by 0.5 and 0.5 of a step, Gaussian smearing of 0.2 eV and a dipole correction. Structures were converged on r²SCAN+rVV10's own forces, to 0.03 eV/Å unless a doubt says otherwise, by our optimiser, in which a learned potential only chooses the next point. Each energy is then a single point with a search for lower electronic states, magnetic ones included. The values in optB88-vdW, rev-vdW-DF2 and RPBE are such single points on r²SCAN+rVV10's structures, and not those methods' own minima or saddles. RPBE has no dispersion term, so can put a state that dispersion binds, as it does a large adsorbed molecule, far too high.", "search_for_reactions": "The sorts of reaction were chosen by rule, from the molecule's groups and the face's sites. Each was searched with the potential PET-MAD (PET-MAD-S 1.6, learned from r²SCAN without spin), with D3(BJ) added, from many conformers at a few sites of each kind, by climbing from half-made bonds and by driving them. DFT followed the likeliest paths of the likeliest sorts, going by their tops and by how firmly their products are held. A product is its own path's, and a lower one may lie at another site. A saddle has a negative curvature in DFT, and was followed down on both sides. No barrier was searched for between the layer and a path's own start. A lower path, or another reaction altogether, may exist.", "warnings": "The optimiser's points go through the program's interface for dynamics, which can warn of a trajectory's energy whenever the search jumps to an unrelated structure. A real change of electronic state at a given structure shows against its single point, and is then listed as a doubt.", "states": "All of these are r²SCAN+rVV10's, unless a key names another method. An atom's number is its place in the cell, and a bonded neighbour is any atom within about 1.3 times the sum of the covalent radii, which at a saddle can be a mere contact. Energies count from the surface before the step, with any arriving gas far away. An imaginary wavenumber is from DFT's curvature along a direction that the optimiser's model gave, so its size is a lower limit. The dipole is the whole cell's, and is positive where its positive end is on top. Lists of vibrations hold the other atoms still, and so can give a smaller imaginary one. Positions are those of the molecule and the atoms that hold it, with the vacuum along +z."}, "known_errors": ["This method's transition states missed our check against measurements: r²SCAN+rVV10 put 18 of 19, mostly of small molecules on silicon and metals, lower against the gas than experiments do, and was off by 0.38 eV on average (76% of their mean size, or 3.7 decades in a rate at 250 °C), and rev-vdW-DF2 by 0.30 eV (59%). A second check judged r²SCAN+rVV10's mean errors by pass marks that we fixed beforehand. Its measurements are mostly of small molecules, and its desorptions mostly of weakly bound ones, near 200 K. The 55 free-energy barriers to desorption from metals were 22% off, mostly too high, which passes, but is no better than guessing one value for all (rev-vdW-DF2 was 30% off, mostly too low, and misses). Without Au and Ag r²SCAN+rVV10's error is 32%, which would miss. The 31 on bare oxides and graphite were 18% off, which passes (rev-vdW-DF2 was 29% off, and misses). The 20 prefactors of desorption were 1.5 decades off, mostly too high, which only just passes, but is no better than guessing one value for all. The 16 free-energy barriers to a first reaction on metals were 26% off, mostly too low, which misses (rev-vdW-DF2 was 26% off, mostly too low, and misses). The 14 free-energy barriers to a layer's decomposition on metals were 51% off, mostly too high, which misses, and is no better than guessing one value for all (rev-vdW-DF2 was 50% off, and misses). The worst was four times too high, in a perfect layer that left its fragments no free site, and 3 more layers gave no value. The 10 chances that a precursor reacts at a collision were 4.2 decades off, too high in 8, which misses, and is no better than guessing one value for all (rev-vdW-DF2 was 4.0 decades off, too high in 8, and misses). About half of those references are our estimates from the dose that saturates a face, whereas the calculation is for its best site. The 12 chances that H₂ or CH₄ reacts at a collision with a metal were 1.6 decades off, too high in 12, which passes (rev-vdW-DF2 was 1.0 decades off, too high in 10, and passes). The 43 full layers' densities were 27% off, which misses. On metals the outcome was right for 42 of 43 molecules that react on heating, and 18 of 27 that leave whole, which misses. Another 5 of its slowest cases hadn't ended. No rate was checked for a precursor of Mo, Ru or Hf, on a native oxide, or for any precursor on a layer.", "Outside the rates, energies are electronic ones, extrapolated to no smearing, with no zero-point, thermal or entropy terms and no spin–orbit coupling. They hold for this slab and coverage, and the slab's size wasn't varied for this case.", "The layer is one small, perfect patch, and its neighbours' rearranging adds noise to every energy. A molecule beside a gap, a step or an earlier loss may go much sooner. One that has made further bonds to the face or to its neighbours, which this layer leaves out, may go much later.", "These are calculated steps on ideal slabs, and no forecast of whether or where a film grows, even where the methods agree. A rule that we built on such steps called 22 of 50 published cases of selective deposition rightly (44%), where always saying “no selectivity” gets 25."], "doubts": ["Only the scission of one of each molecule's Si–C bonds was searched. Its other bonds may part far sooner.", "Some of these results are doubtful; see the notes after them."], "reactions": [{"sort": "Si–C scission", "equation": "C₄H₁₂NSi* → CH₃* + C₃H₉NSi*", "reacting_bonds": {"where_the_path's_search_began": "with the C brought to a W atom bonded to one N and ten W, for the first molecule that was tried", "bonds_to_break": ["Si85–C90"], "pairs_that_the_search_drew_together": ["C90–W73"], "bonds_free_to_break_or_stay": ["N95–W75"]}, "outcome": "One saddle was found on the path.", "values": [{"quantity": "energy of the highest saddle, from the surface before it", "eV": {"r²SCAN+rVV10": 0.74, "optB88-vdW": 0.76, "rev-vdW-DF2": 0.73, "RPBE": 0.79}, "agreement": "The slab's 3 methods with dispersion agree on the sign, and span 0.03 eV, or 4% of r²SCAN+rVV10's value. RPBE, without dispersion, has the same sign as r²SCAN+rVV10."}, {"quantity": "reaction energy with all the products on the surface, from the surface before it", "eV": {"r²SCAN+rVV10": 0.48, "optB88-vdW": 0.49, "rev-vdW-DF2": 0.46, "RPBE": 0.53}, "agreement": "The slab's 3 methods with dispersion agree on the sign, and span 0.03 eV, or 6% of r²SCAN+rVV10's value. RPBE, without dispersion, has the same sign as r²SCAN+rVV10."}], "states": [{"state": "the path's start", "is": "a minimum", "energy_eV": 0.0, "lengths_Å": {"Si85–C90": 1.91, "C90–W73": 3.93, "N95–W75": 2.27}}, {"state": "the saddle", "is": "a saddle", "energy_eV": 0.74, "lengths_Å": {"Si85–C90": 2.38, "C90–W73": 2.98, "N95–W75": 2.29}, "imaginary_wavenumber_per_cm": 228, "bonded_neighbours_Å": {"W73": "N104 2.26, 10 W at 2.71 to 3.22", "W75": "N95 2.29, 10 W at 2.73 to 3.20, Si85 2.78", "Si85": "N95 1.84, C86 1.89, C90 2.38, W71 2.46, W72 2.60, W75 2.78", "C90": "H92 1.09, H91 1.10, H93 1.11, W72 2.37, Si85 2.38", "N95": "C96 1.47, C94 1.48, Si85 1.84, W75 2.29"}, "bader_charges_e": {"W73": 0.29, "W75": 0.26, "Si85": 1.4, "C90": -0.46, "N95": -1.46}, "work_function_eV": 3.09, "dipole_e_Å": 1.61}, {"state": "the path's end", "is": "a minimum", "energy_eV": 0.48, "lengths_Å": {"Si85–C90": 2.95, "C90–W73": 2.45, "N95–W75": 2.28}, "bonded_neighbours_Å": {"W73": "H93 2.02, N104 2.31, C90 2.45, 10 W at 2.73 to 3.24", "W75": "N95 2.28, 10 W at 2.71 to 3.22", "Si85": "N95 1.85, C86 1.89, W71 2.41, W72 2.70", "C90": "H92 1.09, H91 1.09, H93 1.13, W72 2.26, W73 2.45", "N95": "C96 1.47, C94 1.47, Si85 1.85, W75 2.28"}, "bader_charges_e": {"W73": 0.4, "W75": 0.27, "Si85": 1.21, "C90": -0.46, "N95": -1.45}, "work_function_eV": 3.12, "dipole_e_Å": 1.59, "other_bonds_since_the_reactants": "W72–C90 and W73–H93 formed"}], "vibrations_at_its_top": {"method": "r²SCAN+rVV10, harmonic, with imaginary wavenumbers written as negative", "moving_atoms": "CH3Si", "zero_point_energy_less_the_reactants_eV": -0.03, "wavenumbers_per_cm": [3132, 3025, 2758, 1439, 1380, 1260, 698, 646, 510, 421, 375, 336, 253, 234, -217]}, "positions_Å": {"the saddle": "W71 7.88 -2.20 12.67; W72 7.72 0.58 12.73; W73 7.52 3.31 12.80; W75 10.45 -1.09 12.75; Si85 8.48 -0.94 14.70; C86 7.73 -1.30 16.40; C90 7.78 1.32 14.99; H91 8.64 1.31 15.67; H92 6.90 1.02 15.55; H93 7.63 2.42 14.86; C94 10.76 -2.05 15.80; N95 10.29 -0.88 15.03; C96 10.89 0.31 15.65", "the path's end": "W71 7.87 -2.23 12.66; W72 7.72 0.59 12.76; W73 7.51 3.31 12.85; W75 10.47 -1.10 12.75; Si85 8.47 -1.12 14.71; C86 7.72 -0.97 16.44; C90 7.73 1.73 14.71; H91 8.65 1.77 15.30; H92 6.95 1.23 15.30; H93 7.34 2.79 14.80; C94 10.76 -2.35 15.69; N95 10.29 -1.12 15.02; C96 10.86 0.02 15.75"}}], "rates": {"about": "Rates are by transition-state theory, from each named method's energies on r²SCAN+rVV10's structures, with a value for each temperature. The spread is the range of the methods' logarithms. rev-vdW-DF2 and optB88-vdW are close kin, so their agreement shows little. Gases are ideal, with their translation, rigid rotation, symmetry number and spin. Calculated vibrations are r²SCAN+rVV10's harmonic ones, of the whole molecule and of the surface's light atoms that it engages. A small imaginary one counts as real, and any under 50 cm⁻¹ is raised to that. Estimated vibrations come from a rule of ours, which turns a gas's rigid motions into soft vibrations and is fitted to calculated ones, so their prefactors are only typical ones. On 919 calculated states, most of them outside that fit, it misses the free energy's thermal part by 12% on average (about 13-fold in a rate at 280 °C), and by far more with bulky ligands, so it's shifted to match a like calculated state where there is one. “At once” marks a constant over kT/h, about 10¹³ s⁻¹, where this theory fails and no spread is given. A reaction's rate is how fast an unreacted site is converted for good, if that were its only reaction. A product can fall back until its by-product leaves, or until a further step uses it up, which is assumed to take a second. Only the time that a site spends unreacted is counted, so a rate can exceed that step's. Tunnelling, other conformers and a weakly bound molecule's free gliding are left out, so the spread isn't the whole error. These are single steps on an ideal face, and not rates of growth.", "celsius": [150, 250, 350, 450], "reactions": [{"equation": "C₄H₁₂NSi* → CH₃* + C₃H₉NSi*", "note": "By r²SCAN+rVV10 at 150 °C its product mostly falls back, so its rate rests on the assumed further step, and would be higher if that is quicker, as when its parts move apart on the metal or one of them desorbs.", "vibrations": "calculated and estimated", "over_its_transition_state": {"log10_prefactor_per_second_at_250_C": 12.9, "arrhenius_activation_energy_eV_at_250_C": {"r²SCAN+rVV10": 0.73, "rev-vdW-DF2": 0.72, "optB88-vdW": 0.75}, "log10_rate_constant_per_second": {"r²SCAN+rVV10": [4.2, 5.9, 7.0, 7.8], "rev-vdW-DF2": [4.4, 6.0, 7.1, 7.9], "optB88-vdW": [4.0, 5.7, 6.9, 7.7], "spread": [0.4, 0.3, 0.2, 0.2]}}, "log10_reverse_rate_constant_per_second": {"r²SCAN+rVV10": [9.8, 10.5, 11.0, 11.4], "rev-vdW-DF2": [9.8, 10.5, 11.0, 11.3], "optB88-vdW": [9.8, 10.5, 10.9, 11.3], "spread": [0.0, 0.0, 0.1, 0.1]}, "log10_rate_of_first_reaching_its_product_per_site_per_second": {"r²SCAN+rVV10": [4.2, 5.9, 7.0, 7.8], "rev-vdW-DF2": [4.4, 6.0, 7.1, 7.9], "optB88-vdW": [4.0, 5.7, 6.9, 7.7], "spread": [0.4, 0.3, 0.2, 0.2]}, "log10_rate_per_site_per_second": {"r²SCAN+rVV10": [-5.6, -4.7, -4.0, -3.5], "rev-vdW-DF2": [-5.4, -4.5, -3.9, -3.4], "optB88-vdW": [-5.7, -4.7, -4.1, -3.6], "spread": [0.3, 0.2, 0.2, 0.2]}}]}, "notes_on_the_results": {"doubts": ["In C₄H₁₂NSi* → CH₃* + C₃H₉NSi* nothing was followed to the gas. Its products lie where the path ended, which may be far above their lowest places. So the molecule may decompose nearly as fast as it crosses that top."]}, "run_times": ["r²SCAN+rVV10 relaxation, with the learned potential PET-MAD choosing the steps, 2 runs (138 atoms): 171 to 268 s each on 16 vCPUs (AMD EPYC, Intel Xeon).", "r²SCAN+rVV10 single point, with a search for lower electronic states, 5 runs (138 atoms): 996 to 3,291 s each on 16 vCPUs (AMD EPYC, Intel Xeon).", "search for the step's paths with the learned potential PET-MAD and D3(BJ) (138 atoms): 1,495 s on 32 vCPUs (AMD EPYC).", "r²SCAN+rVV10 search for saddles and their ends in the DFT code, with the learned potential PET-MAD choosing the steps (138 atoms): 2,076 s on 16 vCPUs (AMD EPYC).", "rev-vdW-DF2 single point, with a search for lower electronic states (138 atoms): 806 s on 16 vCPUs (AMD EPYC).", "optB88-vdW single point, with a search for lower electronic states (138 atoms): 535 s on 16 vCPUs (AMD EPYC).", "RPBE single point, with a search for lower electronic states (138 atoms): 530 s on 16 vCPUs (Intel Xeon).", "rev-vdW-DF2 single points on 2 structures in the DFT code, with a search for lower electronic states (138 atoms): 2,722 s on 16 vCPUs (Intel Xeon).", "optB88-vdW single points on 2 structures in the DFT code, with a search for lower electronic states (138 atoms): 1,563 s on 16 vCPUs (Intel Xeon).", "RPBE single points on 2 structures in the DFT code, with a search for lower electronic states (138 atoms): 3,090 s on 16 vCPUs (Intel Xeon).", "r²SCAN+rVV10 force constants by finite differences in the DFT code, 4 runs (138 atoms): 888 to 2,550 s each on 16 vCPUs (Intel Xeon)."]}